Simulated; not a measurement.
{"guest": "Rh", "face": "Mo₃Si(110)", "about": "Rh in place of Mo, from the face inwards. That bears on whether it gathers at the face of a growing film of Mo3Si, or is buried in it. The face was cut from the crystal with a = 4.89 Å, with Si outermost.", "method": "Plane-wave PAW DFT in VASP 6.6.1, with its usual datasets at 450 eV. rev-vdW-DF2 made the structures, from the proposals of the learned potential PET-MAD. RPBE, BEEF-vdW and r²SCAN+rVV10 are single points on those, with all lengths scaled to each one's own lattice. The face is an ideal one, in a small cell with no other defect, and energies are electronic unless they say otherwise. The slab is Mo36Si16, 10.1 Å thick with its lowest 16 atoms held, in a cell of 0.68 nm² by 23.9 Å. Its k-mesh is 3×3 for structures and 4×4 shifted for energies, which are extrapolated from a Gaussian smearing of 0.2 eV, and have a dipole correction. The slab's runs have no spin, and each state was tested for a magnet from one start in rev-vdW-DF2. Against rev-vdW-DF2's, lengths are +0.8% in RPBE, +0.4% in BEEF-vdW, -0.2% in r²SCAN+rVV10. The guest is counted from solid Rh, and the atom that it replaces from solid Mo, which needn't be in equilibrium with this compound.", "search": "One Mo atom was replaced in each of 4 of its planes. At each site, PET-MAD relaxed 32 starts up to 1.5 Å off the site, and DFT the lowest one or two that stayed within 2.4 Å of it and left the other atoms on theirs. Any structure in which whole planes of the film had slid was set aside, even if lower, since these values are for the unfaulted film. The guest may be lower between the atoms, on top of the face, or where a neighbour has filled the site, none of which is sought here, and nor is any barrier.", "known_errors": ["Our check against measurements, mostly quoted ones, had only lone atoms in pure metals, with no halogen and only two on a lattice site. It added the interstitials' zero-point energies. For the deepest H's energy against the enthalpy of solution in the bulk, in 14 cases (H), rev-vdW-DF2 was off by a mean 0.11 eV (24% of their mean size), and by 21% in the changes between them, which met our mark. The first figure is 42% in RPBE, 52% in BEEF-vdW and 23% in r²SCAN+rVV10. For the face's state against the deepest, beside the enthalpy of segregation, in 15 cases (C, S, Si and H), rev-vdW-DF2 was off by a mean 0.29 eV (23% of their mean size), and by 56% in the changes between them, which missed our mark. The first figure is 25% in RPBE, 25% in BEEF-vdW and 30% in r²SCAN+rVV10. Those on a lattice site were off by 0.70 eV (50%) and 0.75 eV (79%), against measurements that we had marked beforehand as weak.", "In random samples, the differences between a case's states and tops moved by a mean 0.01 eV (1% of their mean size) and at most 0.10 eV, in 174 cases, with two more k-points each way in rev-vdW-DF2. Lone atoms' formation energies then moved by a mean 0.01 eV (1% of their mean size) and at most 0.14 eV, in 171 cases. The Bader charges' grid wasn't tested.", "Our DFT code, a second code with its own datasets, differed on the energies between states and tops by a mean 0.02 eV (1% of their mean size) and at most 0.14 eV, in 122 cases, and in r²SCAN+rVV10 by a mean 0.02 eV (1% of their mean size) and at most 0.15 eV, in 122 cases. It didn't repeat the formation energies.", "On lattice sites, a larger slab moved those differences in rev-vdW-DF2 by a mean 0.11 eV (13% of their mean size) and at most 0.53 eV, in 18 cases, and the formation energies by a mean 0.09 eV (5% of their mean size) and at most 0.59 eV, in 20 cases.", "Between the atoms, a larger slab moved those differences in rev-vdW-DF2 by a mean 0.08 eV (4% of their mean size) and at most 0.37 eV, in 9 cases, and the formation energies by a mean 0.05 eV (4% of their mean size) and at most 0.20 eV, in 9 cases.", "With three times the starts, on the same potential, 1 of 119 states and 1 of 15 tops were new or over 0.05 eV lower."], "sites": [{"site_under_the_outermost_atoms_Å": 0.6, "the_guest_lies": "in the site", "formation_energy_eV": {"rev-vdW-DF2": -0.28, "RPBE": -0.29, "BEEF-vdW": -0.3, "r²SCAN+rVV10": -0.22, "range": "0.08 eV, 29% of their mean size", "signs": "agree"}, "energy_over_that_at_4.1_Å_eV": {"rev-vdW-DF2": -0.87, "RPBE": -0.84, "BEEF-vdW": -0.88, "r²SCAN+rVV10": -0.85, "range": "0.04 eV, 5% of their mean size", "signs": "agree"}, "in_rev-vdW-DF2": {"move_off_the_site_Å": 0.21, "height_over_the_clean_face's_outermost_atoms_Å": -0.59, "nearest_neighbours_Å": {"Si": [2.51, 2.51, 2.7, 2.84], "Mo": [2.64, 2.82, 2.82, 3.04, 3.04]}, "bader_charge_e": -0.55, "largest_move_of_a_film_atom_Å": 0.06, "it_and_its_neighbours_Å": "Rh 0.00 0.00 -0.59; Si -0.99 -2.23 -0.01; Si 1.78 1.68 -0.01; Mo -1.58 1.12 -2.39; Si 0.47 -0.33 -3.23; Mo 2.63 -0.37 -1.54; Mo 1.22 -2.36 -1.54; Si -2.27 1.61 -0.02; Mo -1.72 -1.75 -2.38; Mo 1.08 2.20 -2.38"}}, {"site_under_the_outermost_atoms_Å": 1.5, "the_guest_lies": "in the site", "formation_energy_eV": {"rev-vdW-DF2": 0.37, "RPBE": 0.36, "BEEF-vdW": 0.36, "r²SCAN+rVV10": 0.42, "range": "0.06 eV, 16% of their mean size", "signs": "agree"}, "energy_over_that_at_4.1_Å_eV": {"rev-vdW-DF2": -0.22, "RPBE": -0.19, "BEEF-vdW": -0.22, "r²SCAN+rVV10": -0.21, "range": "0.03 eV, 14% of their mean size", "signs": "agree"}, "in_rev-vdW-DF2": {"move_off_the_site_Å": 0.08, "height_over_the_clean_face's_outermost_atoms_Å": -1.61, "nearest_neighbours_Å": {"Mo": [2.49, 2.49, 2.93, 2.93, 2.97, 2.97], "Si": [2.66, 2.66, 2.69, 2.69]}, "bader_charge_e": -0.7, "largest_move_of_a_film_atom_Å": 0.06, "it_and_its_neighbours_Å": "Rh 0.00 0.00 -1.61; Mo 1.47 2.02 -1.54; Mo -1.47 -2.02 -1.54; Si 2.10 0.00 -3.24; Si -2.10 0.00 -3.24; Si 0.78 -2.01 -0.01; Si -0.78 2.01 -0.01; Mo 0.01 -1.52 -4.12; Mo -0.01 1.52 -4.12; Mo 2.75 -0.45 -0.58; Mo -2.75 0.45 -0.58"}}, {"site_under_the_outermost_atoms_Å": 2.4, "the_guest_lies": "in the site", "formation_energy_eV": {"rev-vdW-DF2": 0.31, "RPBE": 0.29, "BEEF-vdW": 0.31, "r²SCAN+rVV10": 0.33, "range": "0.04 eV, 13% of their mean size", "signs": "agree"}, "energy_over_that_at_4.1_Å_eV": {"rev-vdW-DF2": -0.28, "RPBE": -0.27, "BEEF-vdW": -0.27, "r²SCAN+rVV10": -0.3, "range": "0.03 eV, 11% of their mean size", "signs": "agree"}, "in_rev-vdW-DF2": {"move_off_the_site_Å": 0.07, "height_over_the_clean_face's_outermost_atoms_Å": -2.43, "nearest_neighbours_Å": {"Si": [2.44, 2.53, 2.76, 2.76], "Mo": [2.54, 2.64, 2.87, 2.87, 2.94, 2.94]}, "bader_charge_e": -0.77, "largest_move_of_a_film_atom_Å": 0.19, "it_and_its_neighbours_Å": "Rh 0.00 0.00 -2.43; Si -0.66 0.47 -0.13; Si 1.96 -1.39 -3.21; Mo -1.54 1.09 -4.12; Mo 1.51 -1.07 -0.54; Si -2.22 -1.43 -3.24; Si 0.61 2.57 -3.24; Mo -0.17 -2.86 -2.36; Mo 2.64 1.12 -2.36; Mo -0.12 -1.42 -5.00; Mo 1.30 0.59 -5.00"}}, {"site_under_the_outermost_atoms_Å": 4.1, "the_guest_lies": "in the site", "formation_energy_eV": {"rev-vdW-DF2": 0.59, "RPBE": 0.56, "BEEF-vdW": 0.58, "r²SCAN+rVV10": 0.64, "range": "0.08 eV, 14% of their mean size", "signs": "agree"}, "in_rev-vdW-DF2": {"move_off_the_site_Å": 0.05, "height_over_the_clean_face's_outermost_atoms_Å": -4.11, "nearest_neighbours_Å": {"Mo": [2.49, 2.55, 2.97, 2.97, 2.99, 2.99, 3.0, 3.0, 3.02, 3.02], "Si": [2.7, 2.7, 2.73, 2.77]}, "bader_charge_e": -0.68, "largest_move_of_a_film_atom_Å": 0.06, "it_and_its_neighbours_Å": "Rh 0.00 0.00 -4.11; Mo -1.46 1.03 -5.84; Mo 1.50 -1.06 -2.35; Si 2.06 1.52 -3.25; Si -0.75 -2.45 -3.25; Si 0.67 -0.47 -6.72; Si -2.14 1.52 -3.23; Mo 1.39 -2.48 -4.98; Mo 2.80 -0.48 -4.98; Mo -1.48 -1.95 -5.82; Mo 1.35 2.04 -5.82; Mo -1.45 -0.47 -1.53; Mo -0.04 1.53 -1.53; Mo -2.87 -0.96 -4.10; Mo -0.05 3.02 -4.10"}}], "run_times": ["rev-vdW-DF2 single points on a crystal at several volumes in VASP, 3 runs (1 to 8 atoms): 353 to 710 s each on 16 vCPUs (AMD EPYC).", "RPBE single points on a crystal at several volumes in VASP, 3 runs (1 to 8 atoms): 25 to 120 s each on 16 vCPUs (AMD EPYC, Intel Xeon).", "BEEF-vdW single points on a crystal at several volumes in VASP, 3 runs (1 to 8 atoms): 242 to 517 s each on 16 vCPUs (AMD EPYC, Intel Xeon).", "r²SCAN+rVV10 single points on a crystal at several volumes in VASP, 3 runs (1 to 8 atoms): 82 to 455 s each on 16 vCPUs (AMD EPYC).", "a search with the learned potential PET-MAD, 5 runs (52 atoms): 34 to 51 s each on 16 vCPUs (AMD EPYC, Intel Xeon).", "rev-vdW-DF2 relaxation of a slab in VASP, with the learned potential PET-MAD choosing the steps, 6 runs (52 atoms): 581 to 1,158 s each on 16 vCPUs (AMD EPYC, Intel Xeon).", "rev-vdW-DF2 single point on a slab in VASP, with Bader's charges by critic2, 5 runs (52 atoms): 538 to 1,143 s each on 16 vCPUs (AMD EPYC, Intel Xeon).", "RPBE, BEEF-vdW and r²SCAN+rVV10 single points on a slab in VASP, 5 runs (52 atoms): 2,543 to 3,198 s each on 16 vCPUs (AMD EPYC, Intel Xeon).", "rev-vdW-DF2 test for spin in VASP, 5 runs (52 atoms): 1,137 to 2,036 s each on 16 vCPUs (AMD EPYC, Intel Xeon)."]}